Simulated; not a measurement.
{"what": "Modifying a surface, as before an etch: added F, on bare Al(110)", "coverage": "24 F atoms in the cell, which is 26.7 per nm², or 3 for each (1×1) cell of the unreconstructed face", "series": "The coverage changes, through 1, 2, 4, 6, 8, 12, 16 and 24 in the cell.", "method": "Plane-wave PAW DFT in our DFT code, with a smooth cutoff centred on 570 eV, a shifted 3×4 mesh, a dipole correction, and Gaussian smearing of 0.2 eV, extrapolated to zero. Slabs and gases were relaxed in r²SCAN+rVV10. RPBE and rev-vdW-DF2 are single points on the r²SCAN+rVV10 structures and lattice, and of those only rev-vdW-DF2 has dispersion. The cell keeps the untreated lattice, so a modified layer can be strained. Energies have no zero-point, thermal or spin–orbit terms, and none is a barrier. Each slab's energy had a search for lower electronic states, spin-polarised ones included. Each gas is the lowest of a few shapes, in each functional's own lowest spin, which needn't be the measured ground state.", "starting_surface": "Al₆₄, over 90.0 Å². The slab was cut from the bulk crystal, with 8 atomic layers. The lowest 3 are held at the bulk's places.", "search": "Basin hopping with short anneals, on the learned potentials PET-MAD-XS and PET-MAD-S (1.6), which have no spin, tried 19,300 structures, with the added atoms on the surface, in its bonds and beneath it. From the lowest, 200 more were tried on another learned potential. The lowest structures with other added elements were also tried here, first on a learned potential. The surface's own atoms could move, but none was added or lost. A structure didn't count if a molecule had come off, if two like added atoms had bonded, if one lay among the held atoms, or if it stood over 6 Å above the starting top. DFT calculated 20 of them and relaxed 3, with PET-MAD-S choosing the optimiser's steps. DFT ranked them without spin, apart from the few that had a search for lower states. The lowest in this cell needn't be the real surface's form, nor one that it can reach.", "known_errors": "This kind's check against measurements passed for structures, and missed for energies and levels. In r²SCAN+rVV10, 25 bond lengths of adatoms on metals, Si and Ge were off by a mean 1.3% (0.03 Å), and the commonest site was right in all 30 layers, though for I on Ni(100) the lowest structure was a rebuilt one, and not the measured overlayer. It overbound H, O, Cl and I on metals by a mean 12% of the bond to the free atom (0.41 eV in 14 cases, against a mark of 8%), and by 28% in the four with a halogen. On those 14, rev-vdW-DF2 erred by 12% and RPBE by 5%. They take the lowest calculated coverage, which can be below the measured one. In r²SCAN+rVV10, eight changes of a work function, ionisation energy or electron affinity were off by a mean 38% (0.51 eV, against a mark of 25%), and 11 of 12 measured signs were right. The largest error was 87% (2.6 eV), for O on diamond, where the search found a rebuilt layer that the real surface needn't have. Against nine measured enthalpies of reactions among main-group gases, the bare electronic energies were off by a mean 2% (0.16 eV) in r²SCAN+rVV10, 8% in RPBE, 5% in rev-vdW-DF2 and 2% in HSE06. Against four of tungsten's fluorides, which also lack spin–orbit coupling, r²SCAN+rVV10 overbound by a mean 7% (0.9 eV). Removal energies haven't been checked against measurements, and aren't etch rates. They can jump by several eV between coverages, with how well the hole heals. Of about 1,600 whose remaining atoms another calculation also reached, a fifth were over 10% lower with the rest in its lowest known form. RPBE's removal energies can be far below the others'. In one test each on Si, TiN and HfO₂, relaxing the slabs in RPBE at its own volume raised them by 1, 5 and 19% (up to 0.65 eV), which closed under a fifth of that difference. A second search, twice as hard and from another seed, ended over 0.05 eV a cell above or below the first in 3 of 78 plain overlayers, and in 33 of 76 rebuilt layers. Those 33 differed by a median 3% of the mean reaction energy (0.04 eV), and four by over 10%. On the same structures and one k-point, VASP differed from our DFT code by a mean 0.7% in both 173 reaction energies (0.01 eV) and 100 removal energies (0.03 eV). Lower structures can still have been missed. A rebuilt layer's shift of levels depends on the structure that its search ended in, which all the methods share. In 76 such layers a second search moved it by a mean 22% (0.24 eV) in r²SCAN+rVV10, and by up to 2 eV, with a change of sign. It moved 78 plain overlayers' shifts by a mean 4%, and seven of those by 0.05 to 0.5 eV.", "lowest_structure_in_r²SCAN+rVV10": "Back bonds broken in the cell: 41. Added atoms that lie beneath a neighbour: 11. Atoms other than H, N, O, S and halogens that lie over 1.2 Å from the starting places that they best match: 8 Al (up to 3.6 Å; 7 lifted by over 1.5 Å, and at most 2.8). With so many moved, another matching of the atoms could give far fewer broken and new bonds. New bonds among the surface's own atoms: 2 Al–Al.", "reaction_energies_eV (negative is downhill)": [{"reaction": "1/2 F₂(g) → F(surface)", "mean_from_the_starting_surface": {"r²SCAN+rVV10": -4.97, "RPBE": -4.32, "rev-vdW-DF2": -4.69}, "methods_on_its_sign": "they agree", "mean_from_16_to_24_in_the_cell": {"r²SCAN+rVV10": -5.19, "RPBE": -4.5, "rev-vdW-DF2": -4.84}}, {"reaction": "F(g) → F(surface)", "mean_from_the_starting_surface": {"r²SCAN+rVV10": -5.83, "RPBE": -5.29, "rev-vdW-DF2": -5.87}, "methods_on_its_sign": "they agree"}, {"reaction": "HF(g) → F(surface) + 1/2 H₂(g)", "mean_from_the_starting_surface": {"r²SCAN+rVV10": -2.16, "RPBE": -1.62, "rev-vdW-DF2": -1.98}, "methods_on_its_sign": "they agree"}], "taking_off_an_atom": {"about": "The energy to take one atom of the surface into the gas, alone or with ligands from within 5 Å. PET-MAD-S ranked up to 12 unlike atoms that have enough within that reach, mostly with only their own and the nearest others, and DFT relaxed what the easiest of those left behind. That had no further search, so each value is an upper bound on its reaction's energy in this cell. A lone atom was taken from a modified site. Bonds and moves are net changes, since a like atom can drop into the hole. Only these products were tried.", "from_this_surface": [{"leaves_as": "Al(g)", "its_unpaired_electrons_in_r²SCAN+rVV10": 1, "energy_eV": {"r²SCAN+rVV10": 4.74, "RPBE": 3.02, "rev-vdW-DF2": 4.11}, "methods_on_the_sign": "they agree", "bonds_cut": {"Al–Al": 2, "Al–F": 6}, "net_bonds_gained_by_the_rest": {"Al–F": 1, "Al–Al": -1}, "atoms_tried": 6, "largest_move_of_the_rest_Å": 1.82}, {"leaves_as": "AlF(g)", "its_unpaired_electrons_in_r²SCAN+rVV10": 0, "energy_eV": {"r²SCAN+rVV10": 4.53, "RPBE": 2.92, "rev-vdW-DF2": 3.92}, "methods_on_the_sign": "they agree", "bonds_cut": {"Al–Al": 1, "Al–F": 4}, "net_bonds_gained_by_the_rest": {"Al–F": 1}, "its_ligands": "It had 1 of its 1 ligand already.", "atoms_tried": 8, "largest_move_of_the_rest_Å": 1.05}, {"leaves_as": "AlF₃(g)", "its_unpaired_electrons_in_r²SCAN+rVV10": 0, "energy_eV": {"r²SCAN+rVV10": 4.44, "RPBE": 1.88, "rev-vdW-DF2": 3.5}, "methods_on_the_sign": "they agree", "bonds_cut": {"Al–Al": 2, "Al–F": 6}, "its_ligands": "It had 3 of its 3 ligands already.", "atoms_tried": 8, "largest_move_of_the_rest_Å": 0.88}], "from_the_starting_surface": [{"leaves_as": "Al(g)", "its_unpaired_electrons_in_r²SCAN+rVV10": 1, "energy_eV": {"r²SCAN+rVV10": 3.92, "RPBE": 3.27, "rev-vdW-DF2": 3.48}, "methods_on_the_sign": "they agree", "bonds_cut": {"Al–Al": 7}, "atoms_tried": 3, "largest_move_of_the_rest_Å": 0.09}]}, "the_modified_layer": {"about": "All in r²SCAN+rVV10, as means over each group. For the surface's own atoms, two numbers are the values before and after the modification. Bonds are judged by distance. A back bond joins two of the starting surface's atoms, other than H and terminal groups, and counts as broken once it's 25% longer or another atom has gone into it. ICOHP (more negative for a stronger covalent bond, and not a bond energy) and the bond order ICOBI come from our DFT code's own, still provisional projection, and compare only between bonds of the same elements. Bader's charges are left out where their basins are in doubt. Löwdin's depend on the projection, and show only trends.", "added_atoms": [{"atoms": "13 F, bonded to 2 Al", "height_over_those_Å": 0.72, "Löwdin_charge_e": -0.47, "F–Al": {"length_Å": 1.827, "range_Å": [1.76, 1.92], "ICOHP_eV": -5.08, "ICOBI": 0.38}}, {"atoms": "10 F, bonded to 2 Al, with at least one of those over 0.6 Å above it", "height_over_those_Å": -0.13, "Löwdin_charge_e": -0.47, "F–Al": {"length_Å": 1.835, "range_Å": [1.76, 1.91], "ICOHP_eV": -4.77, "ICOBI": 0.36}}, {"atoms": "1 F, bonded to 3 Al, with at least one of those over 0.6 Å above it", "height_over_those_Å": -0.9, "Bader_charge_e": -0.93, "Löwdin_charge_e": -0.44, "F–Al": {"length_Å": 1.978, "ICOHP_eV": -3.42, "ICOBI": 0.25}}], "lowest_and_highest_added_atom_over_the_starting_top_Å": [0.28, 4.01], "mean_distance_to_the_nearest_like_added_atom_Å": {"F": 2.41}, "the_surface's_atoms": [{"atoms": "7 Al, bonded to 1 F of the added atoms", "rise_Å": -0.14, "Bader_charge_e": [0.07, null], "change_of_Löwdin_charge_e": 0.3, "back_bonds_an_atom": {"before": 11.0, "kept": 7.1, "broken": 3.9}, "kept_back_bonds": {"to": "Al", "length_Å": [2.837, 2.78], "ICOHP_eV": [-1.65, -2.22], "ICOBI": [0.228, 0.327]}}, {"atoms": "1 Al, bonded to 4 F of the added atoms", "rise_Å": 1.12, "Bader_charge_e": [-0.07, null], "change_of_Löwdin_charge_e": 1.04, "back_bonds_an_atom": {"before": 7.0, "kept": 2.0, "broken": 5.0}, "kept_back_bonds": {"to": "Al", "length_Å": [2.777, 2.88], "ICOHP_eV": [-2.09, -2.52], "ICOBI": [0.334, 0.406]}}, {"atoms": "2 lifted Al, bonded to 4 F of the added atoms", "rise_Å": 1.67, "Bader_charge_e": [-0.07, null], "change_of_Löwdin_charge_e": 1.01, "back_bonds_an_atom": {"before": 7.0, "kept": 1.0, "broken": 6.0}, "kept_back_bonds": {"to": "Al", "length_Å": [2.821, 2.588], "ICOHP_eV": [-2.68, -5.24], "ICOBI": [0.471, 0.856]}}, {"atoms": "5 lifted Al, bonded to 6 F of the added atoms", "rise_Å": 2.58, "Bader_charge_e": [-0.07, null], "change_of_Löwdin_charge_e": 1.48, "back_bonds_an_atom": {"before": 7.0, "kept": 1.6, "broken": 5.4, "new": {"Al": 0.8}}, "kept_back_bonds": {"to": "Al", "length_Å": [2.82, 2.82], "ICOHP_eV": [-2.69, -0.73], "ICOBI": [0.472, 0.024]}}], "broken_back_bonds_in_the_cell": 41}, "levels_eV": {"work_function_before_and_after": {"r²SCAN+rVV10": [4.18, 3.25], "RPBE": [4.03, 3.15], "rev-vdW-DF2": [4.26, 3.46]}, "its_change": {"r²SCAN+rVV10": -0.93, "RPBE": -0.87, "rev-vdW-DF2": -0.8}}, "other_structures": {"others_that_r²SCAN+rVV10_relaxed_to_within_0.01_to_0.2_eV_a_cell": 1}, "structure": {"about": "Relaxed in r²SCAN+rVV10, in Cartesian Å, and without its 40 deepest atoms.", "cell": [[11.281, 0.0, 0.0], [0.0, 7.977, 0.0], [0.0, 0.0, 29.0]], "added": ["F 5.81 3.95 15.82", "F 2.98 3.99 15.81", "F 8.62 4.03 15.79", "F 0.18 4.03 15.72", "F 10.15 2.16 14.65", "F 4.55 2.14 14.63", "F 1.42 2.15 14.61", "F 4.54 5.73 14.58", "F 7.04 2.15 14.58", "F 7.04 5.74 14.53", "F 10.28 5.65 14.25", "F 1.44 5.66 14.24", "F 0.16 7.95 13.77", "F 3.02 3.85 13.48", "F 8.60 3.89 13.48", "F 5.78 3.92 13.41", "F 0.14 3.65 13.33", "F 4.47 6.25 12.23", "F 4.48 1.67 12.23", "F 10.10 1.66 12.20", "F 6.97 1.70 12.19", "F 6.95 6.21 12.17", "F 1.37 1.69 12.16", "F 9.88 6.58 12.10"], "others": ["Al 4.41 3.93 14.66", "Al 9.99 3.96 14.64", "Al 7.19 3.94 14.63", "Al 1.63 3.94 14.63", "Al 5.76 1.26 13.49", "Al 5.76 6.65 13.48", "Al 0.12 1.69 13.40", "Al 0.21 6.34 12.94", "Al 1.39 6.03 10.59", "Al 4.22 6.02 10.42", "Al 4.24 1.93 10.40", "Al 7.09 1.94 10.36", "Al 7.06 6.02 10.34", "Al 9.89 1.93 10.33", "Al 9.83 6.07 10.32", "Al 1.45 1.94 10.30", "Al 2.82 4.01 9.20", "Al 0.00 4.02 9.19", "Al 5.64 3.98 9.18", "Al 8.47 3.99 9.15", "Al 2.83 7.95 9.08", "Al 5.64 7.97 9.06", "Al 0.03 7.96 9.03", "Al 8.45 0.01 9.00"]}, "run_times": ["r²SCAN+rVV10 relaxation of the starting surface in our DFT code, with other functionals' single points (64 atoms): 290 s on 16 vCPUs (AMD EPYC).", "r²SCAN+rVV10 relaxations of a gas in our DFT code, with other functionals' single points, 7 runs (1 to 4 atoms): 29 to 1,851 s each on 8 vCPUs (AMD EPYC, Intel Xeon).", "relaxations with the treatment undone, on the learned potential PET-MAD-S (1.6): 48 s on 32 vCPUs (Intel Xeon).", "r²SCAN+rVV10 relaxations of the surfaces that products leave behind, in our DFT code, with other functionals' single points, 2 runs (63 to 87 atoms): 539 to 1,441 s each on 32 vCPUs (AMD EPYC, Intel Xeon).", "basin hopping on the learned potentials PET-MAD-XS and PET-MAD-S (1.6), 2 runs (88 atoms): 1,995 to 2,182 s each on 16 vCPUs (AMD EPYC).", "random changes to structures, with no calculation: 8 s on 4 vCPUs (AMD EPYC).", "relaxations with a learned potential, and not DFT, 2 runs (88 atoms): 1 to 22 s each on one shared H100.", "r²SCAN+rVV10 relaxations of a coverage's candidates in our DFT code, with other functionals' single points (88 atoms): 2,415 s on 32 vCPUs (AMD EPYC 9755)."]}